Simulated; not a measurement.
{"subject": "Diffusion of Be along the Σ11 (113)[1-10] symmetric tilt boundary of Cu (fcc)", "series": ["Solutes and the host's own atoms diffusing along the Σ11 (113)[1-10] symmetric tilt boundary of Cu (fcc), in which the moving element changes", "Diffusion of Be along grain boundaries of Cu (fcc), in which the boundary changes", "Diffusion of Be along the Σ11 (113)[1-10] symmetric tilt boundary of metals, in which the host changes"], "method": "Plane-wave PAW r²SCAN, at a cutoff of 450 eV, with no spin–orbit coupling, zero-point energy, tunnelling or entropy. The periodic cell has 176 sites and one defect, 9.8 Å from its images. Its size is fixed, as are the atoms at its second boundary, 12.0 Å away. The perfect crystal's cell has 108 sites, and meshes that are about as dense. A learned potential proposed the defect's forms and the hops between them, some of several atoms at once, within about 4.5 Å of the boundary. An optimiser of ours then relaxed on r²SCAN's forces the forms that might be lowest, and the forms and saddles of the lowest routes, aiming at 0.03 eV/Å, on 4 k-points and with a Gaussian smearing of 0.25 eV. Those runs had no spin. It passed by those of the host's hops that the potential, corrected by the case's DFT results, put about 0.3 eV or more under their route's top. Hops in which atoms pass from site to site in a ring round the cell were left out. Each relaxed hop was traced from end to end, in steps that move no atom by more than about 1 Å, so a short one may have no points but its ends and its top. No frequencies were calculated. Each energy is a single point on 30 k-points, with a search for lower electronic states, extrapolated from a smearing of 0.15 eV. There the program solves a few k-points and interpolates to the rest, and the search's trials take a coarser mesh. The other methods are such single points on r²SCAN's deciding structures, on 30 k-points, scaled to their own volume of Cu: PBEsol (360 eV, lengths × 0.9964) and RPBE (360 eV, lengths × 1.0269). Lengths, charges and moments are r²SCAN's. A route is a chain of hops that carries Be on without end, at least partly along the named direction, and its migration barrier is its highest point over that defect's lowest form. A guest and its vacancy or extra atom travel together, within about half the cell's width, so routes on which they part are left out. Each activation energy counts from the lowest state in its own cell, so where the boundary binds the mover it can have a higher one than the crystal and still carry more. An activation energy adds the cost of forming that defect from the lowest state of Be in the same cell, with the host's atoms taken from or given to the perfect crystal.", "known_errors": "In random cases without a gap, a second search, twice as hard and on another potential, changed the easiest direction's value by 0.03 eV on average (2% of the mean value), and by over 0.1 eV in 4 of 32, and the other direction's by 0.02 eV on average (1% of the mean value), and by over 0.1 eV in 3 of 32. In tests, mostly of metals' grain boundaries, a new search in a cell of about twice the area changed the easiest direction's value by 0.15 eV on average (8% of the mean value), and by over 0.1 eV in 7 of 12, and the other direction's by 0.13 eV on average (6% of the mean value), and by over 0.1 eV in 3 of 11. One ordered boundary or interface at 0 K isn't a real one, which is more disordered and has many routes.", "lab_check": "This sort missed its lab check, of activation energies in metals. Differences between guests in one metal were off by 0.41 eV, or 148% of their measured size. Differences between metals' self-diffusion were off by 0.50 eV, or 54% of their measured size. Most guests' measurements are of the triple product, which includes segregation, and were compared with the route's top over the guest in the perfect crystal. The median of three of our higher-energy boundaries stood for a polycrystal. Each was taken in its easiest direction, though a real polycrystal needs the harder ones too.", "clean_boundary": {"method": "r²SCAN", "crystal": "fcc", "sigma": 11, "disorientation_deg": 50.48, "energy_J_m2": 0.348, "excess_volume_A": 0.14, "work_of_separation_J_m2": 3.36, "roomiest_hole_radius_A": 1.92, "roomiest_hole_radius_in_the_bulk_A": 1.79, "repeat_in_coincidence_cells": 1, "found_by": "A search of 2,376 trials on interatomic potentials, ranked by the learned PET-MAD, varied the grains' slide, the boundary's number of atoms and its repeat, at the crystal's composition. r²SCAN relaxed the lowest candidates, and this is the lowest of those that ended soundly, or the simplest that ties with it."}, "in_the_perfect_crystal": [{"defect": "Be on a site", "searched": {"PET-MAD": {"starts": 5, "forms": 1}, "r²SCAN": {"forms": 1}}, "forms": [{"form": "A", "Be": {"neighbours_A": {"Cu": [2.49, 2.49, 2.49, 2.49, 2.49, 2.49, 2.49, 2.49, 2.5, 2.5, 2.5, 2.5]}, "next_atom_beyond_those_A": 3.58, "Voronoi_volume_A3": 11.0, "from_the_nearest_Cu_site_A": 0.0, "Bader_charge_e": 1.26}, "over_the_lowest_form_eV": {"r²SCAN": 0.0}}], "lowest_form_over_the_lowest_state_of_Be_here_eV": {"r²SCAN": 0.0, "PBEsol": 0.0, "RPBE": 0.0}}, {"defect": "Be in place of Cu, with one Cu vacancy", "searched": {"PET-MAD": {"starts": 20, "forms": 4, "paths": 6}, "r²SCAN": {"forms": 4, "paths": 2}}, "forms": [{"form": "A", "Be": {"neighbours_A": {"Cu": [2.48, 2.48, 2.48, 2.48, 2.48, 2.48, 2.49, 2.49, 2.51, 2.51, 2.51, 2.51]}, "next_atom_beyond_those_A": 3.57, "Voronoi_volume_A3": 10.9, "from_the_nearest_Cu_site_A": 0.02, "Bader_charge_e": 1.27}, "emptiest_Cu_site_before_it_was_emptied": {"neighbours_A": {"Cu": [2.53, 2.53, 2.53, 2.53, 2.53, 2.53, 2.53, 2.53, 2.53, 2.53, 2.53, 2.53]}, "next_atom_beyond_those_A": 3.58, "Voronoi_volume_A3": 11.4}, "nearest_atom_to_that_site_now_A": 2.49, "Be_to_that_A": 3.55, "over_the_lowest_form_eV": {"r²SCAN": 0.0}}, {"form": "B", "Be": {"neighbours_A": {"Cu": [2.49, 2.49, 2.49, 2.49, 2.49, 2.49, 2.5, 2.5, 2.5, 2.5, 2.5, 2.52]}, "next_atom_beyond_those_A": 3.57, "Voronoi_volume_A3": 11.0, "from_the_nearest_Cu_site_A": 0.01}, "emptiest_Cu_site_before_it_was_emptied": {"neighbours_A": {"Cu": [2.53, 2.53, 2.53, 2.53, 2.53, 2.53, 2.53, 2.53, 2.53, 2.53, 2.53, 2.53]}, "next_atom_beyond_those_A": 3.58, "Voronoi_volume_A3": 11.4}, "nearest_atom_to_that_site_now_A": 2.49, "Be_to_that_A": 5.06, "over_the_lowest_form_eV": {"r²SCAN": 0.02}}, {"form": "C", "Be": {"neighbours_A": {"Cu": [2.45, 2.46, 2.46, 2.46, 2.46, 2.48, 2.48, 2.49, 2.49, 2.49, 2.49]}, "next_atom_beyond_those_A": 3.54, "Voronoi_volume_A3": 11.4, "from_the_nearest_Cu_site_A": 0.06}, "emptiest_Cu_site_before_it_was_emptied": {"neighbours_A": {"Cu": [2.53, 2.53, 2.53, 2.53, 2.53, 2.53, 2.53, 2.53, 2.53, 2.53, 2.53, 2.53]}, "next_atom_beyond_those_A": 3.58, "Voronoi_volume_A3": 11.4}, "nearest_atom_to_that_site_now_A": 2.45, "Be_to_that_A": 2.59, "over_the_lowest_form_eV": {"r²SCAN": 0.04}}], "lowest_form_over_the_lowest_state_of_Be_here_eV": {"r²SCAN": 1.15, "PBEsol": 1.24, "RPBE": 0.99}, "main_hops": [{"hop": 1, "between_forms": ["C", "C"], "atoms_that_move_A": [["Be", 2.64]], "Be_at_the_top": {"neighbours_A": {"Cu": [2.23, 2.23, 2.23, 2.23, 2.72, 2.72, 2.72, 2.72]}, "next_atom_beyond_those_A": 3.32, "Voronoi_volume_A3": 13.6, "Bader_charge_e": 1.48}, "top_over_its_two_ends_eV": {"r²SCAN": [0.61, 0.61]}, "top_over_the_lowest_form_eV": {"r²SCAN": 0.65}}, {"hop": 2, "between_forms": ["C", "C"], "atoms_that_move_A": [["Cu", 2.38]], "Cu_at_the_top": {"neighbours_A": {"Be": [2.24], "Cu": [2.31, 2.35, 2.42, 2.6, 2.61, 2.83, 2.83]}, "next_atom_beyond_those_A": 3.14, "Voronoi_volume_A3": 14.2, "Bader_charge_e": -0.2}, "top_over_its_two_ends_eV": {"r²SCAN": [0.61, 0.61]}, "top_over_the_lowest_form_eV": {"r²SCAN": 0.65}}], "lowest_route_in_any_direction": {"hops_in_a_repeat": 4, "repeat_A": 2.53, "highest_hop": 2, "migration_barrier_eV": {"r²SCAN": 0.65, "PBEsol": 0.65, "RPBE": 0.58}}}, {"defect": "Be as an interstitial, or on a site beside an interstitial Cu atom", "searched": {"PET-MAD": {"starts": 46, "forms": 3, "paths": 26}, "r²SCAN": {"forms": 2, "paths": 1}}, "forms": [{"form": "A", "Be": {"neighbours_A": {"Cu": [2.01, 2.01, 2.02, 2.02, 2.02, 2.03]}, "next_atom_beyond_those_A": 3.02, "Voronoi_volume_A3": 8.2, "from_the_nearest_Cu_site_A": 1.74, "Bader_charge_e": 1.42}, "over_the_lowest_form_eV": {"r²SCAN": 0.0}}, {"form": "B", "Be": {"neighbours_A": {"Cu": [1.99, 1.99, 2.0, 2.05, 2.06, 2.07]}, "next_atom_beyond_those_A": 2.79, "Voronoi_volume_A3": 8.2, "from_the_nearest_Cu_site_A": 1.64, "Bader_charge_e": 1.43}, "over_the_lowest_form_eV": {"r²SCAN": 0.0}}], "lowest_form_over_the_lowest_state_of_Be_here_eV": {"r²SCAN": 2.03, "PBEsol": 2.07, "RPBE": 1.68}, "main_hops": [{"hop": 1, "between_forms": ["B", "B"], "atoms_that_move_A": [["Be", 2.3]], "Be_at_the_top": {"neighbours_A": {"Cu": [1.89, 1.89, 2.2, 2.2, 2.2, 2.21]}, "next_atom_beyond_those_A": 2.77, "Voronoi_volume_A3": 8.8, "Bader_charge_e": 1.43}, "top_over_its_two_ends_eV": {"r²SCAN": [0.57, 0.57]}, "top_over_the_lowest_form_eV": {"r²SCAN": 0.57}}], "lowest_route_in_any_direction": {"hops_in_a_repeat": 1, "repeat_A": 2.53, "highest_hop": 1, "migration_barrier_eV": {"r²SCAN": 0.57, "PBEsol": 0.58, "RPBE": 0.51}}}], "at_the_boundary": [{"defect": "Be on a site", "searched": {"PET-MAD": {"starts": 21, "forms": 5}, "r²SCAN": {"forms": 5}}, "forms": [{"form": "A", "Be": {"height_A": 1.26, "neighbours_A": {"Cu": [2.34, 2.41, 2.42, 2.42, 2.47, 2.47, 2.47, 2.48, 2.57, 2.57, 2.58]}, "next_atom_beyond_those_A": 3.49, "Voronoi_volume_A3": 11.1, "from_the_nearest_Cu_site_A": 0.07}, "over_the_lowest_form_eV": {"r²SCAN": 0.0}}, {"form": "B", "Be": {"height_A": 4.38, "neighbours_A": {"Cu": [2.47, 2.48, 2.48, 2.49, 2.49, 2.5, 2.5, 2.5, 2.5, 2.51, 2.51, 2.51]}, "next_atom_beyond_those_A": 3.54, "Voronoi_volume_A3": 11.0, "from_the_nearest_Cu_site_A": 0.01, "Bader_charge_e": 1.26}, "over_the_lowest_form_eV": {"r²SCAN": 0.02}}], "lowest_form_over_the_lowest_state_of_Be_here_eV": {"r²SCAN": 0.0, "PBEsol": 0.0, "RPBE": 0.0}}, {"defect": "Be in place of Cu, with one Cu vacancy", "searched": {"PET-MAD": {"starts": 142, "forms": 113, "paths": 228}, "r²SCAN": {"forms": 29, "paths": 11, "further_tops_looked_at": 6}}, "forms": [{"form": "A", "Be": {"height_A": 1.24, "neighbours_A": {"Cu": [2.31, 2.39, 2.42, 2.42, 2.45, 2.47, 2.48, 2.48, 2.56, 2.56, 2.59]}, "next_atom_beyond_those_A": 3.49, "Voronoi_volume_A3": 11.0, "from_the_nearest_Cu_site_A": 0.06}, "emptiest_Cu_site_before_it_was_emptied": {"height_A": 1.19, "neighbours_A": {"Cu": [2.39, 2.49, 2.51, 2.51, 2.51, 2.51, 2.53, 2.53, 2.57, 2.59, 2.59]}, "next_atom_beyond_those_A": 3.48, "Voronoi_volume_A3": 11.8}, "nearest_atom_to_that_site_now_A": 2.17, "Be_to_that_A": 3.49, "over_the_lowest_form_eV": {"r²SCAN": 0.0}}, {"form": "B", "Be": {"height_A": 1.25, "neighbours_A": {"Cu": [2.34, 2.41, 2.41, 2.42, 2.46, 2.46, 2.47, 2.49, 2.54, 2.57, 2.59]}, "next_atom_beyond_those_A": 3.49, "Voronoi_volume_A3": 11.1, "from_the_nearest_Cu_site_A": 0.07}, "emptiest_Cu_site_before_it_was_emptied": {"height_A": 1.19, "neighbours_A": {"Cu": [2.39, 2.49, 2.51, 2.51, 2.51, 2.51, 2.53, 2.53, 2.57, 2.59, 2.59]}, "next_atom_beyond_those_A": 3.48, "Voronoi_volume_A3": 11.8}, "nearest_atom_to_that_site_now_A": 2.19, "Be_to_that_A": 4.99, "over_the_lowest_form_eV": {"r²SCAN": 0.02}}, {"form": "C", "Be": {"height_A": 1.25, "neighbours_A": {"Cu": [2.34, 2.41, 2.42, 2.42, 2.46, 2.48, 2.48, 2.49, 2.52, 2.58, 2.58]}, "next_atom_beyond_those_A": 3.48, "Voronoi_volume_A3": 11.1, "from_the_nearest_Cu_site_A": 0.08}, "emptiest_Cu_site_before_it_was_emptied": {"height_A": 1.19, "neighbours_A": {"Cu": [2.39, 2.49, 2.51, 2.51, 2.51, 2.51, 2.53, 2.53, 2.57, 2.59, 2.59]}, "next_atom_beyond_those_A": 3.48, "Voronoi_volume_A3": 11.8}, "nearest_atom_to_that_site_now_A": 2.18, "Be_to_that_A": 4.34, "over_the_lowest_form_eV": {"r²SCAN": 0.03}}, {"form": "D", "Be": {"height_A": 1.23, "neighbours_A": {"Cu": [2.31, 2.41, 2.41, 2.41, 2.45, 2.46, 2.46, 2.52, 2.56, 2.56]}, "next_atom_beyond_those_A": 3.42, "Voronoi_volume_A3": 11.9, "from_the_nearest_Cu_site_A": 0.06}, "emptiest_Cu_site_before_it_was_emptied": {"height_A": 1.19, "neighbours_A": {"Cu": [2.39, 2.49, 2.51, 2.51, 2.51, 2.51, 2.53, 2.53, 2.57, 2.59, 2.59]}, "next_atom_beyond_those_A": 3.48, "Voronoi_volume_A3": 11.8}, "nearest_atom_to_that_site_now_A": 2.2, "Be_to_that_A": 2.56, "over_the_lowest_form_eV": {"r²SCAN": 0.03}}, {"form": "E", "Be": {"height_A": 2.25, "neighbours_A": {"Cu": [2.41, 2.43, 2.45, 2.46, 2.46, 2.47, 2.48, 2.5, 2.51, 2.54, 2.56]}, "next_atom_beyond_those_A": 3.52, "Voronoi_volume_A3": 11.5, "from_the_nearest_Cu_site_A": 0.07}, "emptiest_Cu_site_before_it_was_emptied": {"height_A": 1.19, "neighbours_A": {"Cu": [2.39, 2.49, 2.51, 2.51, 2.51, 2.51, 2.53, 2.53, 2.57, 2.59, 2.59]}, "next_atom_beyond_those_A": 3.48, "Voronoi_volume_A3": 11.8}, "nearest_atom_to_that_site_now_A": 2.19, "Be_to_that_A": 2.57, "over_the_lowest_form_eV": {"r²SCAN": 0.08}}, {"form": "F", "Be": {"height_A": 1.22, "neighbours_A": {"Cu": [2.39, 2.44, 2.44, 2.46, 2.46, 2.47, 2.47, 2.54, 2.54, 2.54]}, "next_atom_beyond_those_A": 3.48, "Voronoi_volume_A3": 12.7, "from_the_nearest_Cu_site_A": 0.05}, "emptiest_Cu_site_before_it_was_emptied": {"height_A": 1.19, "neighbours_A": {"Cu": [2.39, 2.49, 2.51, 2.51, 2.51, 2.51, 2.53, 2.53, 2.57, 2.59, 2.59]}, "next_atom_beyond_those_A": 3.48, "Voronoi_volume_A3": 11.8}, "nearest_atom_to_that_site_now_A": 2.42, "Be_to_that_A": 2.42, "over_the_lowest_form_eV": {"r²SCAN": 0.18}}, {"form": "G", "Be": {"height_A": 1.25, "neighbours_A": {"Cu": [2.31, 2.37, 2.38, 2.43, 2.43, 2.43, 2.44, 2.5, 2.56, 2.58]}, "next_atom_beyond_those_A": 3.44, "Voronoi_volume_A3": 11.5, "from_the_nearest_Cu_site_A": 0.15}, "emptiest_Cu_site_before_it_was_emptied": {"height_A": 2.2, "neighbours_A": {"Cu": [2.49, 2.51, 2.51, 2.53, 2.53, 2.54, 2.54, 2.54, 2.54, 2.55, 2.57, 2.57]}, "next_atom_beyond_those_A": 3.55, "Voronoi_volume_A3": 11.5}, "nearest_atom_to_that_site_now_A": 2.35, "Be_to_that_A": 2.62, "over_the_lowest_form_eV": {"r²SCAN": 0.23}}, {"form": "H", "Be": {"height_A": 1.25, "neighbours_A": {"Cu": [2.31, 2.4, 2.4, 2.46, 2.46, 2.47, 2.47, 2.53, 2.55, 2.59]}, "next_atom_beyond_those_A": 3.48, "Voronoi_volume_A3": 12.0, "from_the_nearest_Cu_site_A": 0.07, "Bader_charge_e": 1.31}, "emptiest_Cu_site_before_it_was_emptied": {"height_A": 2.2, "neighbours_A": {"Cu": [2.49, 2.51, 2.51, 2.53, 2.53, 2.54, 2.54, 2.54, 2.54, 2.55, 2.57, 2.57]}, "next_atom_beyond_those_A": 3.55, "Voronoi_volume_A3": 11.5}, "nearest_atom_to_that_site_now_A": 2.43, "Be_to_that_A": 2.43, "over_the_lowest_form_eV": {"r²SCAN": 0.25}}], "lowest_form_over_the_lowest_state_of_Be_here_eV": {"r²SCAN": 0.98, "PBEsol": 1.07, "RPBE": 0.83}, "main_hops": [{"hop": 1, "between_forms": ["D", "D"], "atoms_that_move_A": [["Be", 2.58]], "Be_at_the_top": {"height_A": 0.99, "neighbours_A": {"Cu": [2.26, 2.27, 2.3, 2.38, 2.39, 2.69, 2.71, 2.76, 2.78]}, "next_atom_beyond_those_A": 3.34, "Voronoi_volume_A3": 13.4, "Bader_charge_e": 1.39}, "top_over_its_two_ends_eV": {"r²SCAN": [0.27, 0.27]}, "top_over_the_lowest_form_eV": {"r²SCAN": 0.3}}, {"hop": 2, "between_forms": ["A", "F"], "atoms_that_move_A": [["Cu", 2.46]], "Cu_at_the_top": {"height_A": 1.0, "neighbours_A": {"Cu": [2.37, 2.37, 2.38, 2.41, 2.58, 2.66, 2.78, 2.95], "Be": [2.61]}, "next_atom_beyond_those_A": 3.07, "Voronoi_volume_A3": 13.9}, "top_over_its_two_ends_eV": {"r²SCAN": [0.43, 0.24]}, "top_over_the_lowest_form_eV": {"r²SCAN": 0.43}}, {"hop": 3, "between_forms": ["C", "one that isn't listed"], "atoms_that_move_A": [["Cu", 2.39]], "Cu_at_the_top": {"height_A": 1.63, "neighbours_A": {"Cu": [2.36, 2.36, 2.36, 2.37, 2.63, 2.76, 2.8, 2.8]}, "next_atom_beyond_those_A": 3.2, "Voronoi_volume_A3": 14.4, "Bader_charge_e": 0.07}, "top_over_the_lowest_form_eV": {"r²SCAN": 0.72}}, {"hop": 4, "between_forms": ["E", "G"], "atoms_that_move_A": [["Be", 2.68]], "Be_at_the_top": {"height_A": 1.67, "neighbours_A": {"Cu": [2.21, 2.23, 2.24, 2.26]}, "next_atom_beyond_those_A": 2.7, "Voronoi_volume_A3": 13.6, "Bader_charge_e": 1.45}, "top_over_its_two_ends_eV": {"r²SCAN": [0.65, 0.49]}, "top_over_the_lowest_form_eV": {"r²SCAN": 0.72}}, {"hop": 5, "between_forms": ["C", "H"], "atoms_that_move_A": [["Cu", 2.45]], "Cu_at_the_top": {"height_A": 1.63, "neighbours_A": {"Cu": [2.35, 2.35, 2.35, 2.36, 2.64, 2.76, 2.79, 2.81]}, "next_atom_beyond_those_A": 3.24, "Voronoi_volume_A3": 14.4, "Bader_charge_e": 0.07}, "top_over_its_two_ends_eV": {"r²SCAN": [0.79, 0.57]}, "top_over_the_lowest_form_eV": {"r²SCAN": 0.82}}], "lowest_route_along_[1-10]": {"hops_in_a_repeat": 5, "repeat_A": {"[1-10]": 2.53, "[33-2]": 0.0}, "highest_hop": 2, "migration_barrier_eV": {"r²SCAN": 0.43, "PBEsol": 0.43, "RPBE": 0.4}}, "lowest_route_along_[33-2]": {"hops_in_a_repeat": 9, "repeat_A": {"[1-10]": 1.26, "[33-2]": 4.19}, "highest_hop": 5, "migration_barrier_eV": {"r²SCAN": 0.82, "PBEsol": 0.81, "RPBE": 0.71}}}, {"defect": "Be as an interstitial, or on a site beside an interstitial Cu atom", "searched": {"PET-MAD": {"starts": 129, "forms": 26, "paths": 798}, "r²SCAN": {"forms": 2, "paths": 5, "further_tops_looked_at": 12}}, "forms": [{"form": "A", "Be": {"height_A": 0.0, "neighbours_A": {"Cu": [2.09, 2.09, 2.09, 2.09, 2.1, 2.1, 2.37, 2.38, 2.69]}, "next_atom_beyond_those_A": 3.54, "Voronoi_volume_A3": 8.2, "from_the_nearest_Cu_site_A": 1.89, "Bader_charge_e": 1.45}, "over_the_lowest_form_eV": {"r²SCAN": 0.0}}, {"form": "B", "Be": {"height_A": 1.34, "neighbours_A": {"Cu": [2.03, 2.09, 2.11, 2.18, 2.19]}, "next_atom_beyond_those_A": 2.42, "Voronoi_volume_A3": 9.3, "from_the_nearest_Cu_site_A": 0.9, "Bader_charge_e": 1.44}, "Cu_atom_farthest_off_a_site": {"height_A": 0.66, "neighbours_A": {"Be": [2.03], "Cu": [2.25, 2.28, 2.29, 2.3, 2.47, 2.49, 2.58, 2.68, 2.7]}, "next_atom_beyond_those_A": 3.14, "Voronoi_volume_A3": 10.2, "from_the_nearest_Cu_site_A": 1.18}, "Be_to_that_A": 2.03, "host_atoms_well_off_their_sites": 1, "over_the_lowest_form_eV": {"r²SCAN": 0.94}}], "lowest_form_over_the_lowest_state_of_Be_here_eV": {"r²SCAN": 0.51, "PBEsol": 0.53, "RPBE": 0.36}, "main_hops": [{"hop": 1, "between_forms": ["A", "A"], "atoms_that_move_A": [["Be", 2.48]], "Be_at_the_top": {"height_A": 0.04, "neighbours_A": {"Cu": [1.92, 2.01, 2.02]}, "next_atom_beyond_those_A": 2.52, "Voronoi_volume_A3": 10.2, "Bader_charge_e": 1.48}, "top_over_its_two_ends_eV": {"r²SCAN": [1.45, 1.45]}, "top_over_the_lowest_form_eV": {"r²SCAN": 1.45}}, {"hop": 2, "between_forms": ["B", "A"], "atoms_that_move_A": [["Be", 3.56], ["Cu", 1.13]], "Be_at_the_top": {"height_A": 0.93, "neighbours_A": {"Cu": [1.92, 2.05, 2.06, 2.18]}, "next_atom_beyond_those_A": 2.4, "Voronoi_volume_A3": 9.6, "Bader_charge_e": 1.45}, "top_over_its_two_ends_eV": {"r²SCAN": [0.65, 1.59]}, "top_over_the_lowest_form_eV": {"r²SCAN": 1.59}}], "lowest_route_along_[1-10]": {"hops_in_a_repeat": 1, "repeat_A": {"[1-10]": 2.53, "[33-2]": 0.0}, "highest_hop": 1, "migration_barrier_eV": {"r²SCAN": 1.45, "PBEsol": 1.46, "RPBE": 1.32}}, "lowest_route_along_[33-2]": {"hops_in_a_repeat": 2, "repeat_A": {"[1-10]": 1.26, "[33-2]": 4.19}, "highest_hop": 2, "migration_barrier_eV": {"r²SCAN": 1.59, "PBEsol": 1.62, "RPBE": 1.4}}}], "result": {"in the perfect crystal": {"carried_in_r²SCAN_by": "Be in place of Cu, with one Cu vacancy", "activation_energy_eV": {"r²SCAN": 1.79, "PBEsol": 1.89, "RPBE": 1.57}}, "along [1-10]": {"carried_in_r²SCAN_by": "Be in place of Cu, with one Cu vacancy", "activation_energy_eV": {"r²SCAN": 1.4, "PBEsol": 1.5, "RPBE": 1.22}}, "along [33-2]": {"carried_in_r²SCAN_by": "Be in place of Cu, with one Cu vacancy", "activation_energy_eV": {"r²SCAN": 1.79, "PBEsol": 1.88, "RPBE": 1.54}}, "segregation_energy_eV_negative_if_bound": {"r²SCAN": -0.01, "PBEsol": -0.03, "RPBE": -0.01}, "easiest_top_over_the_lowest_state_in_the_perfect_crystal_eV": {"r²SCAN": 1.39, "PBEsol": 1.47, "RPBE": 1.21}, "easiest_direction_less_the_perfect_crystal_eV": {"r²SCAN": -0.39, "PBEsol": -0.4, "RPBE": -0.35}, "agreement": "The methods agree on the sign. In r²SCAN, PBEsol and RPBE the activation energy is lower along the boundary. They span 0.05 eV, or 13% of the largest.", "with_the_segregation_energy_counted": {"about": "That difference plus the segregation energy is the change in the activation energy of the flux of Be, while it's dilute and in equilibrium with the perfect crystal. A strongly bound one soon fills its sites, and then gains less.", "easiest_direction_less_the_perfect_crystal_eV": {"r²SCAN": -0.41, "PBEsol": -0.42, "RPBE": -0.36}, "agreement": "The methods agree on the sign. In r²SCAN, PBEsol and RPBE that flux has a lower activation energy along the boundary. They span 0.06 eV, or 14% of the largest."}, "log10_rates": {"about": "The common logarithm of (kT/h) exp(−E/kT), per second, with that activation energy as E. The prefactor is assumed, and entropies and correlation are left out, so it may be off by a few powers of ten.", "at_100_C": {"easiest direction": {"r²SCAN": -6.0, "PBEsol": -7.4, "RPBE": -3.6, "spread": 3.8}, "perfect crystal": {"r²SCAN": -11.3, "PBEsol": -12.6, "RPBE": -8.3, "spread": 4.3}}, "at_400_C": {"easiest direction": {"r²SCAN": 2.7, "PBEsol": 1.9, "RPBE": 4.0, "spread": 2.1}, "perfect crystal": {"r²SCAN": -0.3, "PBEsol": -1.0, "RPBE": 1.4, "spread": 2.4}}}}, "structures": {"of": "Be in place of Cu, with one Cu vacancy, at the boundary, relaxed in r²SCAN", "cell_A": [[5.0567, -8.3857, 0.0], [5.0567, 8.3857, 0.0], [0.0, 0.0, 24.0057]], "boundary_at_z_A": 12.0, "symbols": "Cu Cu Cu Cu Cu Cu Cu Cu Cu Cu Cu Cu Cu Cu Cu Cu Cu Cu Cu Cu Cu Cu Cu Cu Cu Cu Cu Cu Cu Cu Cu Cu Cu Cu Cu Cu Cu Cu Cu Cu Cu Cu Cu Cu Cu Cu Cu Cu Cu Cu Cu Cu Cu Cu Cu Cu Cu Cu Cu Cu Cu Cu Cu Cu Cu Cu Cu Cu Cu Cu Cu Cu Cu Cu Cu Cu Cu Cu Cu Cu Cu Cu Cu Cu Cu Cu Cu Cu Cu Cu Cu Cu Cu Cu Cu Cu Cu Cu Cu Cu Cu Cu Cu Cu Cu Cu Cu Cu Cu Cu Cu Cu Cu Cu Cu Cu Cu Cu Cu Cu Cu Cu Cu Cu Cu Cu Cu Cu Cu Cu Cu Cu Cu Cu Cu Cu Cu Cu Cu Cu Cu Cu Cu Cu Cu Cu Cu Cu Cu Cu Cu Cu Cu Cu Cu Cu Cu Cu Cu Cu Cu Cu Cu Cu Cu Cu Cu Cu Cu Cu Cu Cu Cu Cu Be", "lowest_form_A": [[3.16, 2.12, 0.0], [1.9, 0.2, 1.2], [1.9, 0.2, 22.81], [5.69, 2.12, 0.0], [4.42, 0.2, 1.2], [4.42, 0.2, 22.81], [6.95, 6.31, 0.0], [5.69, 4.39, 1.2], [5.69, 4.39, 22.81], [6.95, -2.08, 0.0], [5.69, -4.0, 1.2], [5.69, -4.0, 22.81], [8.22, 2.12, 0.0], [6.95, 0.2, 1.2], [6.95, 0.2, 22.81], [9.48, 6.31, 0.0], [8.22, 4.39, 1.2], [8.22, 4.39, 22.81], [9.48, -2.08, 0.0], [8.22, -4.0, 1.2], [8.22, -4.0, 22.81], [10.75, 2.12, 0.0], [9.48, 0.2, 1.2], [9.48, 0.2, 22.81], [1.9, 2.47, 2.21], [0.64, 0.57, 3.34], [3.17, 2.85, 4.39], [1.91, 0.94, 5.49], [1.92, 3.23, 6.56], [0.65, 1.32, 7.65], [3.18, 3.61, 8.76], [1.91, 1.73, 9.83], [0.66, 2.09, 11.99], [1.96, 3.98, 13.08], [1.92, 1.72, 14.18], [3.19, 3.62, 15.26], [0.64, 1.32, 16.36], [1.91, 3.23, 17.45], [1.91, 0.95, 18.51], [3.17, 2.85, 19.62], [0.64, 0.57, 20.67], [1.9, 2.47, 21.8], [4.43, 2.47, 2.21], [3.16, 0.57, 3.34], [5.69, 2.85, 4.39], [4.43, 0.94, 5.49], [4.43, 3.23, 6.57], [3.17, 1.33, 7.66], [5.68, 3.61, 8.74], [4.45, 1.72, 9.84], [4.38, 4.0, 11.03], [3.16, 2.05, 11.99], [4.45, 1.76, 14.16], [5.68, 3.62, 15.29], [3.18, 1.34, 16.34], [4.43, 3.23, 17.44], [4.43, 0.95, 18.51], [5.69, 2.85, 19.62], [3.16, 0.57, 20.67], [4.42, 2.47, 21.8], [5.69, 6.66, 2.21], [4.43, 4.76, 3.33], [6.96, 7.04, 4.38], [5.7, 5.13, 5.48], [5.7, 7.42, 6.54], [4.43, 5.51, 7.65], [6.96, 7.79, 8.69], [5.69, 5.88, 9.84], [5.71, 8.18, 10.81], [4.45, 6.3, 12.02], [5.71, 8.18, 13.2], [5.69, 5.88, 14.19], [6.97, 7.8, 15.32], [4.43, 5.51, 16.36], [5.7, 7.42, 17.47], [5.7, 5.14, 18.52], [6.96, 7.04, 19.62], [4.43, 4.76, 20.68], [5.69, 6.66, 21.8], [5.69, -1.72, 2.21], [4.43, -3.63, 3.34], [6.96, -1.35, 4.38], [5.7, -3.25, 5.49], [5.7, -0.97, 6.54], [4.44, -2.87, 7.65], [6.97, -0.6, 8.69], [5.73, -2.52, 9.82], [5.71, -0.23, 10.81], [4.45, -2.13, 12.0], [5.71, -0.21, 13.19], [5.72, -2.5, 14.18], [6.97, -0.59, 15.32], [4.44, -2.87, 16.35], [5.7, -0.97, 17.46], [5.7, -3.25, 18.52], [6.96, -1.35, 19.62], [4.43, -3.63, 20.67], [5.69, -1.72, 21.8], [6.95, 2.47, 2.21], [5.69, 0.57, 3.34], [8.22, 2.85, 4.39], [6.96, 0.94, 5.49], [6.96, 3.23, 6.56], [5.7, 1.33, 7.66], [8.24, 3.6, 8.7], [6.97, 1.7, 9.81], [6.97, 3.97, 10.83], [5.72, 2.04, 12.01], [6.92, 3.98, 13.2], [6.97, 1.71, 14.2], [8.22, 3.6, 15.31], [5.7, 1.33, 16.35], [6.96, 3.23, 17.46], [6.96, 0.94, 18.52], [8.22, 2.85, 19.62], [5.69, 0.57, 20.67], [6.95, 2.47, 21.79], [8.22, 6.66, 2.21], [6.96, 4.76, 3.34], [9.49, 7.04, 4.39], [8.22, 5.13, 5.49], [8.23, 7.42, 6.55], [6.96, 5.51, 7.65], [9.5, 7.8, 8.69], [8.24, 5.88, 9.81], [8.24, 8.17, 10.81], [6.97, 6.25, 12.01], [8.24, 8.18, 13.19], [8.23, 5.9, 14.19], [9.5, 7.8, 15.31], [6.96, 5.52, 16.36], [8.23, 7.42, 17.46], [8.22, 5.14, 18.51], [9.49, 7.04, 19.62], [6.96, 4.76, 20.67], [8.22, 6.66, 21.8], [8.22, -1.72, 2.21], [6.96, -3.63, 3.33], [9.49, -1.35, 4.38], [8.23, -3.25, 5.48], [8.23, -0.97, 6.54], [6.98, -2.87, 7.64], [9.49, -0.6, 8.69], [8.23, -2.53, 9.84], [8.23, -0.22, 10.81], [6.98, -2.17, 11.98], [8.23, -0.22, 13.2], [8.25, -2.52, 14.18], [9.49, -0.6, 15.32], [6.98, -2.87, 16.36], [8.23, -0.97, 17.47], [8.22, -3.25, 18.53], [9.49, -1.35, 19.63], [6.96, -3.63, 20.67], [8.22, -1.72, 21.8], [9.48, 2.47, 2.21], [8.22, 0.57, 3.34], [10.76, 2.84, 4.39], [9.49, 0.94, 5.48], [9.5, 3.22, 6.55], [8.23, 1.32, 7.64], [10.79, 3.6, 8.72], [9.49, 1.7, 9.81], [9.55, 3.98, 10.82], [8.24, 2.06, 12.01], [9.49, 3.98, 13.2], [9.5, 1.7, 14.2], [10.78, 3.61, 15.29], [8.23, 1.32, 16.37], [9.5, 3.23, 17.45], [9.49, 0.94, 18.52], [10.75, 2.85, 19.61], [8.22, 0.57, 20.67], [9.48, 2.47, 21.8], [1.92, 3.96, 10.77]], "top_of_the_easiest_route_A": [[3.16, 2.12, 0.0], [1.9, 0.2, 1.2], [1.9, 0.2, 22.81], [5.69, 2.12, 0.0], [4.42, 0.2, 1.2], [4.42, 0.2, 22.81], [6.95, 6.31, 0.0], [5.69, 4.39, 1.2], [5.69, 4.39, 22.81], [6.95, -2.08, 0.0], [5.69, -4.0, 1.2], [5.69, -4.0, 22.81], [8.22, 2.12, 0.0], [6.95, 0.2, 1.2], [6.95, 0.2, 22.81], [9.48, 6.31, 0.0], [8.22, 4.39, 1.2], [8.22, 4.39, 22.81], [9.48, -2.08, 0.0], [8.22, -4.0, 1.2], [8.22, -4.0, 22.81], [10.75, 2.12, 0.0], [9.48, 0.2, 1.2], [9.48, 0.2, 22.81], [1.9, 2.47, 2.21], [0.64, 0.56, 3.33], [3.18, 2.83, 4.39], [1.92, 0.93, 5.49], [1.93, 3.21, 6.56], [0.66, 1.3, 7.65], [3.2, 3.58, 8.74], [1.92, 1.7, 9.82], [0.68, 2.09, 12.0], [3.53, 4.02, 13.01], [1.93, 1.81, 14.14], [3.14, 3.66, 15.36], [0.65, 1.36, 16.35], [1.89, 3.25, 17.48], [1.9, 0.96, 18.52], [3.16, 2.86, 19.63], [0.63, 0.58, 20.67], [1.89, 2.47, 21.8], [4.43, 2.47, 2.21], [3.17, 0.56, 3.33], [5.71, 2.83, 4.39], [4.45, 0.93, 5.48], [4.45, 3.21, 6.56], [3.19, 1.3, 7.65], [5.74, 3.58, 8.7], [4.48, 1.66, 9.79], [4.51, 3.93, 10.85], [3.18, 1.94, 11.91], [4.42, 1.79, 14.14], [5.64, 3.64, 15.29], [3.16, 1.36, 16.34], [4.42, 3.25, 17.48], [4.42, 0.96, 18.52], [5.69, 2.86, 19.63], [3.16, 0.58, 20.67], [4.42, 2.47, 21.8], [5.7, 6.66, 2.21], [4.44, 4.75, 3.33], [6.97, 7.02, 4.38], [5.71, 5.12, 5.49], [5.72, 7.4, 6.55], [4.46, 5.49, 7.66], [6.99, 7.77, 8.69], [5.74, 5.86, 9.82], [5.73, 8.15, 10.82], [4.45, 6.23, 12.04], [5.71, 8.2, 13.2], [5.65, 5.89, 14.2], [6.96, 7.83, 15.31], [4.42, 5.55, 16.39], [5.69, 7.45, 17.47], [5.69, 5.16, 18.53], [6.95, 7.05, 19.63], [4.42, 4.77, 20.68], [5.68, 6.67, 21.8], [5.7, -1.73, 2.21], [4.44, -3.64, 3.33], [6.97, -1.36, 4.38], [5.72, -3.27, 5.48], [5.72, -0.99, 6.54], [4.48, -2.9, 7.65], [7.0, -0.63, 8.69], [5.78, -2.56, 9.85], [5.74, -0.27, 10.82], [4.47, -2.15, 12.02], [5.71, -0.22, 13.2], [5.7, -2.49, 14.21], [6.94, -0.55, 15.35], [4.42, -2.85, 16.36], [5.68, -0.94, 17.48], [5.68, -3.23, 18.54], [6.95, -1.33, 19.63], [4.42, -3.62, 20.68], [5.68, -1.72, 21.8], [6.96, 2.47, 2.21], [5.7, 0.56, 3.33], [8.24, 2.83, 4.39], [6.98, 0.93, 5.48], [6.99, 3.21, 6.55], [5.73, 1.3, 7.64], [8.28, 3.58, 8.69], [7.0, 1.67, 9.81], [7.04, 3.95, 10.81], [5.72, 2.03, 11.99], [6.87, 3.98, 13.18], [6.96, 1.72, 14.2], [8.2, 3.62, 15.3], [5.68, 1.36, 16.35], [6.94, 3.25, 17.45], [6.95, 0.96, 18.52], [8.21, 2.86, 19.62], [5.68, 0.58, 20.67], [6.95, 2.47, 21.8], [8.22, 6.66, 2.21], [6.97, 4.75, 3.34], [9.5, 7.02, 4.38], [8.25, 5.12, 5.49], [8.25, 7.4, 6.54], [7.0, 5.49, 7.64], [9.53, 7.75, 8.68], [8.28, 5.85, 9.81], [8.26, 8.11, 10.79], [6.98, 6.24, 12.01], [8.23, 8.18, 13.19], [8.2, 5.9, 14.19], [9.48, 7.83, 15.32], [6.94, 5.54, 16.36], [8.21, 7.44, 17.46], [8.21, 5.16, 18.52], [9.47, 7.05, 19.63], [6.95, 4.77, 20.68], [8.21, 6.67, 21.8], [8.22, -1.73, 2.21], [6.97, -3.64, 3.33], [9.5, -1.36, 4.38], [8.25, -3.27, 5.48], [8.25, -0.99, 6.54], [7.0, -2.89, 7.65], [9.52, -0.62, 8.7], [8.26, -2.57, 9.86], [8.25, -0.26, 10.82], [7.0, -2.28, 12.05], [8.23, -0.21, 13.2], [8.19, -2.41, 14.29], [9.49, -0.55, 15.34], [6.93, -2.84, 16.4], [8.21, -0.94, 17.48], [8.21, -3.23, 18.54], [9.48, -1.33, 19.63], [6.95, -3.62, 20.68], [8.21, -1.72, 21.8], [9.49, 2.47, 2.21], [8.23, 0.56, 3.33], [10.77, 2.83, 4.39], [9.51, 0.93, 5.48], [9.52, 3.21, 6.55], [8.25, 1.3, 7.64], [10.82, 3.59, 8.73], [9.51, 1.68, 9.82], [9.61, 3.95, 10.83], [8.26, 2.06, 12.01], [9.48, 3.99, 13.2], [9.51, 1.72, 14.2], [10.76, 3.64, 15.29], [8.22, 1.35, 16.37], [9.48, 3.25, 17.46], [9.48, 0.96, 18.52], [10.74, 2.86, 19.63], [8.21, 0.58, 20.67], [9.48, 2.47, 21.8], [2.03, 3.9, 10.88]]}, "run_times": ["search for forms and paths on the learned potential PET-MAD, 20 runs (107 to 177 atoms): 2 to 1,544 s each on 8 vCPUs (AMD EPYC, Intel Xeon).", "search for forms and paths on the learned potential PET-MAD, 2 runs (175 to 177 atoms): 750 to 10,399 s each on 16 vCPUs (AMD EPYC, Intel Xeon).", "force constants on the learned potential PET-MAD, from which DFT's optimiser starts, 26 runs (175 to 177 atoms): 50 to 529 s each on 8 vCPUs (AMD EPYC, Intel Xeon).", "r²SCAN relaxations of forms, paths and saddles in the DFT code, 29 runs (175 to 177 atoms): 10 to 80 s each on one H100.", "r²SCAN single point, with a search for lower electronic states, in the DFT code, 28 runs (107 to 177 atoms): 33 to 73 s each on one H100.", "PBEsol stresses of the perfect crystal, for its lattice, in the DFT code (1 atoms): 4 s on 16 vCPUs (AMD EPYC).", "PBEsol single point, with a search for lower electronic states, in the DFT code, 9 runs (175 to 177 atoms): 25 to 31 s each on one H100.", "RPBE stresses of the perfect crystal, for its lattice, in the DFT code (1 atoms): 5 s on 16 vCPUs (AMD EPYC).", "RPBE single point, with a search for lower electronic states, in the DFT code, 9 runs (175 to 177 atoms): 26 to 33 s each on one H100.", "r²SCAN relaxations of forms, paths and saddles in the DFT code (177 atoms): 813 s on 16 vCPUs (AMD EPYC 9755).", "r²SCAN single point, with a search for lower electronic states, in the DFT code, 2 runs (108 to 176 atoms): 371 to 789 s each on 16 vCPUs (AMD EPYC).", "PBEsol single point, with a search for lower electronic states, in the DFT code (176 atoms): 521 s on 16 vCPUs (AMD EPYC).", "RPBE single point, with a search for lower electronic states, in the DFT code (176 atoms): 469 s on 16 vCPUs (AMD EPYC).", "r²SCAN relaxations of forms, paths and saddles in the DFT code, 9 runs (107 to 109 atoms): 183 to 1,012 s each on 8 vCPUs (AMD EPYC 9755).", "PBEsol single point, with a search for lower electronic states, in the DFT code, 9 runs (107 to 109 atoms): 311 to 701 s each on 8 vCPUs (AMD EPYC, AMD EPYC 9755).", "RPBE single point, with a search for lower electronic states, in the DFT code, 9 runs (107 to 109 atoms): 339 to 714 s each on 8 vCPUs (AMD EPYC, AMD EPYC 9755)."]}